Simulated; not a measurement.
{"material": "amorphous Tb₀.₆Sc₀.₄O₁.₅ on 4H-SiC", "family": "amorphous insulators on GaN and silicon carbide", "design": {"channel": "4H-SiC", "host": "Tb", "guest": "Sc", "share": 0.4, "nitrogen": 0}, "what": "one cell of amorphous Tb₀.₆Sc₀.₄O₁.₅", "formula": "Sc16Tb24O60", "method": "Quenched from the melt with the learned potential PET-MAD, which also gave the vibrations, and relaxed with its cell in r²SCAN (our DFT code). The gap with vibrations is from one snapshot, so its difference from the gap at rest is noisy. A gap is at Γ. It passes over one filled level for every 20 anions, and up to as many empty ones that are spread over fewer than ten atoms. The optical permittivity is from r²SCAN in VASP.", "check_against_measurements": {"summary": "Barriers for holes were compared with 18 photoemission values from three groups, mostly of simple oxides on GaN. A change of insulator within one group's values was 0.63 eV off, against 1.03 eV for predicting no change, but among the metal oxides alone it was hardly better than predicting no change. Barriers for electrons failed the same check (1.6 eV off, no better than no change), and oxynitrides, the interface's own dipole and the other properties are unchecked.", "properties": {"barrier for holes": {"bar": "missed, with an error in a change of 0.63 eV, where 0.5 was allowed and predicting no change gives 1.03", "least_change_taken_as_resolved": "0.65 eV"}}, "failed": {"barrier for electrons": "an error in a change of 1.63 eV, against a bar of 0.50 and 1.60 for predicting no change"}}, "known_limit": "Against 12 measured cases on GaN and SiC, ten of this method's conduction edges were within about 0.8 eV, as often high as low. MgO's was about 3 eV too low, and that of an oxide of Al and Ti 1.5 eV too high. So a change in the barrier for electrons between insulators was no better than predicting none. Where our DFT code holds a lanthanide's 4f shell in the core, it uses pslibrary's PAW files with an added f projector. That projector was set by agreement with VASP, so a repeat in VASP isn't wholly independent.", "caveats": ["The learned potential treated Tb as Y. DFT has Tb with its 4f shell in the core, so the edges leave out any 4f levels.", "By our own rule, a cell is partly crystallised if its cations' strongest Bragg peak is over half a perfect crystal's. Glassy ones have 0.15 to 0.4 of it, and some lie between.", "The hybrid's gaps of these glasses can miss those of real films by about 2 eV either way. Silica's is 9.9 eV against a measured 8.9 (Afanas'ev and Stesmans, 2000), and MgO's barriers on GaN are 2.3 eV for holes and 0.1 for electrons, against a measured 1.2 and 2.8 (Supardan and colleagues, 2019)."], "quench_ps": 13.8, "partly_crystallised": false, "density_g_cm3": 6.208, "optical_permittivity_zz": 3.856, "gap_ev": {"r2scan": 3.873, "hse06": 4.885, "dielectric_dependent_pbe0": 5.706, "dielectric_dependent_pbe0_with_vibrations": 5.504}, "cations": {"Sc": {"anions_around": 5.5, "median_bond_angstrom": 2.095}, "Tb": {"anions_around": 6.208, "median_bond_angstrom": 2.299}}, "largest_force_left_ev_angstrom": 0.052, "structure_from_learned_potential": {"lattice_angstrom": [[11.352, 0.0, 0.0], [0.0, 11.352, 0.0], [0.0, 0.0, 11.352]], "sites_fractional": [["Sc", 0.1162, 0.874, 0.53], ["O", 0.7697, 0.2613, 0.6374], ["O", 0.3366, 0.2935, 0.0305], ["Tb", 0.5537, 0.9005, 0.3862], ["Sc", 0.4175, 0.0664, 0.6638], ["Tb", 0.8477, 0.5052, 0.205], ["Tb", 0.1153, 0.5715, 0.6604], ["Tb", 0.9087, 0.0332, 0.8019], ["O", 0.8306, 0.6311, 0.9072], ["O", 0.4214, 0.8234, 0.2665], ["O", 0.1576, 0.8125, 0.1563], ["Tb", 0.0514, 0.9484, 0.058], ["O", 0.0415, 0.0661, 0.2279], ["Tb", 0.3761, 0.4545, 0.1551], ["O", 0.9545, 0.7027, 0.664], ["Tb", 0.9058, 0.9762, 0.3328], ["Tb", 0.3386, 0.9464, 0.9356], ["O", 0.3071, 0.537, 0.9724], ["Sc", 0.0414, 0.7368, 0.2651], ["Tb", 0.1364, 0.1578, 0.3666], ["O", 0.6678, 0.8654, 0.2423], ["O", 0.7356, 0.6291, 0.1283], ["Tb", 0.249, 0.3864, 0.875], ["O", 0.3093, 0.1152, 0.8115], ["Tb", 0.3411, 0.6646, 0.3733], ["Sc", 0.4377, 0.6276, 0.9029], ["O", 0.9628, 0.8082, 0.4213], ["O", 0.5265, 0.5488, 0.0355], ["Tb", 0.6304, 0.9537, 0.8429], ["Sc", 0.5695, 0.4264, 0.3776], ["Sc", 0.0608, 0.795, 0.7968], ["O", 0.8503, 0.409, 0.0406], ["Tb", 0.4766, 0.2123, 0.9147], ["O", 0.9233, 0.8463, 0.1763], ["Sc", 0.2729, 0.9185, 0.2409], ["Sc", 0.6528, 0.9996, 0.1193], ["O", 0.7378, 0.6401, 0.5656], ["Sc", 0.3594, 0.8045, 0.6489], ["O", 0.1905, 0.7484, 0.6513], ["O", 0.4502, 0.9105, 0.764], ["Sc", 0.7024, 0.1946, 0.3193], ["O", 0.1435, 0.3134, 0.2447], ["O", 0.4278, 0.6562, 0.7296], ["O", 0.3284, 0.1983, 0.5584], ["O", 0.0522, 0.0305, 0.4803], ["Tb", 0.6925, 0.4971, 0.9629], ["Tb", 0.5595, 0.721, 0.1449], ["O", 0.1005, 0.6119, 0.8566], ["O", 0.2398, 0.0264, 0.0827], ["O", 0.9843, 0.5059, 0.5353], ["O", 0.0051, 0.1845, 0.736], ["O", 0.6724, 0.8381, 0.0048], ["Tb", 0.1843, 0.6716, 0.0315], ["O", 0.5229, 0.468, 0.5525], ["O", 0.0877, 0.2922, 0.4921], ["Tb", 0.3397, 0.3855, 0.594], ["Sc", 0.8343, 0.7584, 0.0354], ["O", 0.4249, 0.3486, 0.3155], ["O", 0.913, 0.4605, 0.7711], ["O", 0.7535, 0.065, 0.9348], ["O", 0.0903, 0.3664, 0.9752], ["O", 0.4239, 0.3588, 0.7734], ["O", 0.9358, 0.8631, 0.9151], ["O", 0.1775, 0.8405, 0.92], ["O", 0.196, 0.8016, 0.38], ["O", 0.7528, 0.985, 0.6954], ["Tb", 0.4388, 0.1698, 0.3916], ["O", 0.2963, 0.0613, 0.3319], ["Sc", 0.9794, 0.5019, 0.9401], ["Sc", 0.8985, 0.6577, 0.4941], ["O", 0.5621, 0.1465, 0.7376], ["Sc", 0.5648, 0.6233, 0.6168], ["O", 0.5655, 0.0819, 0.269], ["Sc", 0.6895, 0.1088, 0.5863], ["O", 0.6471, 0.5395, 0.7704], ["O", 0.5281, 0.0329, 0.5225], ["O", 0.72, 0.3796, 0.2853], ["Tb", 0.1587, 0.1131, 0.6599], ["O", 0.4732, 0.7507, 0.5129], ["O", 0.2471, 0.5314, 0.4946], ["Tb", 0.6177, 0.3479, 0.7138], ["O", 0.181, 0.396, 0.6996], ["O", 0.6474, 0.3147, 0.9134], ["O", 0.997, 0.1217, 0.9833], ["O", 0.6015, 0.2586, 0.4558], ["Tb", 0.8304, 0.2138, 0.0159], ["O", 0.9658, 0.5867, 0.3309], ["O", 0.4072, 0.7647, 0.0031], ["Sc", 0.8213, 0.6042, 0.7355], ["O", 0.2787, 0.9585, 0.595], ["O", 0.0569, 0.9462, 0.7063], ["Tb", 0.1516, 0.2129, 0.0823], ["O", 0.7746, 0.0774, 0.4293], ["O", 0.5148, 0.0363, 0.9926], ["O", 0.9986, 0.6201, 0.0905], ["Tb", 0.1125, 0.4536, 0.3767], ["O", 0.4981, 0.5755, 0.2841], ["O", 0.7802, 0.119, 0.1747], ["Tb", 0.9498, 0.329, 0.6298], ["O", 0.2384, 0.57, 0.231]]}, "structure_after_r2scan": {"lattice_angstrom": [[11.411, -0.031, 0.019], [-0.031, 11.423, 0.261], [0.019, 0.261, 11.28]], "sites_fractional": [["Sc", 0.116, 0.8797, 0.5309], ["O", 0.7674, 0.2632, 0.6378], ["O", 0.3317, 0.2961, 0.0325], ["Tb", 0.5516, 0.9042, 0.383], ["Sc", 0.4176, 0.0641, 0.6616], ["Tb", 0.8526, 0.505, 0.2071], ["Tb", 0.118, 0.5718, 0.6555], ["Tb", 0.9058, 0.0275, 0.7999], ["O", 0.8272, 0.6306, 0.9052], ["O", 0.4217, 0.8287, 0.2616], ["O", 0.1629, 0.808, 0.1582], ["Tb", 0.0565, 0.9431, 0.0523], ["O", 0.0553, 0.065, 0.2257], ["Tb", 0.3786, 0.4571, 0.1574], ["O", 0.9539, 0.6976, 0.6648], ["Tb", 0.9066, 0.9849, 0.328], ["Tb", 0.341, 0.9383, 0.9342], ["O", 0.3102, 0.5431, 0.9782], ["Sc", 0.0433, 0.7479, 0.2762], ["Tb", 0.1433, 0.1603, 0.3718], ["O", 0.671, 0.8698, 0.2432], ["O", 0.7369, 0.6277, 0.1309], ["Tb", 0.2435, 0.4008, 0.8787], ["O", 0.3101, 0.1062, 0.8087], ["Tb", 0.3422, 0.6671, 0.371], ["Sc", 0.4428, 0.6291, 0.9034], ["O", 0.9632, 0.8133, 0.4249], ["O", 0.5268, 0.5478, 0.0419], ["Tb", 0.6275, 0.9555, 0.8447], ["Sc", 0.5696, 0.4268, 0.3813], ["Sc", 0.0618, 0.7893, 0.7951], ["O", 0.8477, 0.406, 0.046], ["Tb", 0.4658, 0.2099, 0.9164], ["O", 0.9268, 0.8473, 0.1754], ["Sc", 0.2717, 0.9227, 0.2393], ["Sc", 0.661, 0.0036, 0.1146], ["O", 0.7352, 0.6408, 0.5657], ["Sc", 0.3585, 0.8051, 0.6462], ["O", 0.1888, 0.7508, 0.6524], ["O", 0.4508, 0.9073, 0.7595], ["Sc", 0.7044, 0.1987, 0.313], ["O", 0.1336, 0.3155, 0.2445], ["O", 0.4215, 0.6529, 0.728], ["O", 0.3261, 0.195, 0.5534], ["O", 0.0459, 0.0327, 0.4774], ["Tb", 0.6891, 0.4921, 0.9681], ["Tb", 0.5637, 0.7247, 0.1442], ["O", 0.105, 0.598, 0.8556], ["O", 0.2435, 0.0226, 0.0763], ["O", 0.9839, 0.507, 0.5356], ["O", 0.0029, 0.1806, 0.7373], ["O", 0.6814, 0.8399, 0.007], ["Tb", 0.1765, 0.6629, 0.0387], ["O", 0.524, 0.4664, 0.5552], ["O", 0.0926, 0.2931, 0.4969], ["Tb", 0.3367, 0.3804, 0.5918], ["Sc", 0.8387, 0.754, 0.0345], ["O", 0.419, 0.3539, 0.3272], ["O", 0.8989, 0.4535, 0.7763], ["O", 0.7545, 0.065, 0.9396], ["O", 0.0829, 0.3608, 0.9754], ["O", 0.4169, 0.3554, 0.774], ["O", 0.9401, 0.8579, 0.9131], ["O", 0.1792, 0.8303, 0.9193], ["O", 0.1964, 0.8071, 0.3827], ["O", 0.7496, 0.9879, 0.6954], ["Tb", 0.4413, 0.1698, 0.3885], ["O", 0.2999, 0.0643, 0.3245], ["Sc", 0.9736, 0.4977, 0.9387], ["Sc", 0.8971, 0.6599, 0.496], ["O", 0.5583, 0.1477, 0.736], ["Sc", 0.5603, 0.6216, 0.617], ["O", 0.5704, 0.0886, 0.2625], ["Sc", 0.6869, 0.1158, 0.5818], ["O", 0.6387, 0.5433, 0.775], ["O", 0.5287, 0.0338, 0.5211], ["O", 0.7156, 0.3834, 0.2841], ["Tb", 0.1605, 0.1145, 0.665], ["O", 0.4705, 0.7525, 0.5104], ["O", 0.2463, 0.5345, 0.4944], ["Tb", 0.6158, 0.3468, 0.7176], ["O", 0.1782, 0.3928, 0.6997], ["O", 0.6395, 0.3126, 0.9161], ["O", 0.0023, 0.1167, 0.98], ["O", 0.6041, 0.257, 0.454], ["Tb", 0.8427, 0.2132, 0.0098], ["O", 0.9685, 0.5946, 0.3314], ["O", 0.4264, 0.7667, 0.9969], ["Sc", 0.8151, 0.6013, 0.7361], ["O", 0.2768, 0.9601, 0.592], ["O", 0.0576, 0.944, 0.7058], ["Tb", 0.152, 0.2075, 0.0864], ["O", 0.777, 0.0847, 0.4283], ["O", 0.5159, 0.032, 0.9932], ["O", 0.9912, 0.6146, 0.0828], ["Tb", 0.1133, 0.4561, 0.3753], ["O", 0.4971, 0.5775, 0.2864], ["O", 0.7914, 0.1203, 0.176], ["Tb", 0.9479, 0.3299, 0.6332], ["O", 0.239, 0.5693, 0.2313]]}, "run_times": ["r²SCAN and HSE06 on the channel's crystal in our DFT code (8 atoms): 8 s on 16 vCPUs (Intel Xeon).", "melt, quench and vibrations of the glass with PET-MAD, 6 runs (100 atoms): 1,841 to 5,750 s each on 4 vCPUs (AMD EPYC).", "r²SCAN relaxation of the glass in our DFT code, 6 runs (100 atoms): 122 to 673 s each on 16 vCPUs (AMD EPYC, Intel Xeon).", "levels of the glass in our DFT code, once with HSE06 and twice with dielectric-dependent PBE0, 6 runs (100 atoms): 209 to 408 s each on 16 vCPUs (AMD EPYC, Intel Xeon).", "melt and quench of the insulator on the channel with PET-MAD, 10 runs (275 atoms): 703 to 1,773 s each on 16 vCPUs (AMD EPYC, Intel Xeon).", "r²SCAN relaxation of the stack in our DFT code, 10 runs (371 atoms): 225 to 680 s each on 16 vCPUs (AMD EPYC, Intel Xeon)."]}